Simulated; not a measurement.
{"material": "amorphous Ga₅₃Sn₃₆Zn₁₁ oxide", "family": "amorphous oxide semiconductors", "design": {"base": "Ga", "second": "Sn", "second_percent": 36, "third": "Zn", "third_percent": 11, "fourth": null, "fourth_percent": 0}, "nominal_atomic_percent": {"Ga": 20.19, "O": 61.9, "Sn": 13.71, "Zn": 4.19}, "method": "One cell of this glass, which learned potentials quenched from the melt and DFT then relaxed. One cell's values scatter about the glass's. Springs kept the hot anions from pairing. So fast a quench leaves more disorder than a real glass has, and the composition may really crystallise or unmix. VASP then calculated the cells in r²SCAN+rVV10 at one k-point, without spin. A cell counts as relaxed if no force is over 0.15 eV/Å. A learned potential proposes how the ions follow a strain or a field, and directions in which it slides are pinned. That can leave one cell's modulus a fifth too high. The moduli are Voigt's averages, an upper bound. Neighbours are counted within 1.32 times the cation's usual distance to its three nearest anions, and their means are over the cations. The mean bond length averages each kind of bond's median. The formation energy is from the elements' crystals and molecules, whose runs had their own cutoff and k-meshes, with no correction. The electrons' responses are plain r²SCAN's. ε∞ is from our DFT code, by perturbation theory on a 3×3×3 mesh, with the cells as VASP had relaxed them. The ions' part of κ is VASP's, with Born charges from a finite field at one k-point. The spectrum is VASP's, of independent electrons on a 3×3×3 mesh, with the empty bands raised by HSE06's shift. Tauc's line is fitted where α is 30,000 to 200,000 per cm, and no gap is given where it ends well below the cells' lowest transitions. The index is at 633 nm, from our DFT code's ε∞, with that spectrum's dispersion.", "check_against_measurements": {"summary": "Against measurements on dense films and bulk glasses of oxides and oxynitrides, this method's mean error, and its root-mean-square error in a change, were: density 1% low and 5% (45 cases); Young's modulus 18% low and 21% (29 cases); index 1% high and 3% (34 cases); dielectric constant κ 3% low and 37% (76 cases); Tauc gap 13% low and 23% (31 cases, and 1 with no value). Over amorphous materials of all sorts, they were 1% high and 2% for 50 bond lengths, and 1% high and 13% for 53 coordination numbers. No formation energy or thermal conductivity was compared. Those cases had ε∞ from VASP's finite field at one k-point, so the index and κ with our DFT code's ε∞ haven't been compared with measurements.", "properties": {"density": {"bar": "met", "least_change_taken_as_resolved": "12%"}, "Young's modulus": {"bar": "missed, with an error in a change of 21% (23% among films), against a bar of 11% and 64% for predicting no change", "least_change_taken_as_resolved": "26%"}, "refractive index": {"bar": "missed, with an error in a change of 4.1% among films, against a bar of 3.5% and 19% for predicting no change", "least_change_taken_as_resolved": "7%"}, "dielectric constant κ": {"bar": "missed, with an error in a change of 37% (45% among films), against a bar of 15% and 90% for predicting no change", "least_change_taken_as_resolved": "57%"}, "mean bond length": {"bar": "missed, with an error in a change of 2.7% among films, against a bar of 2% and 22% for predicting no change", "least_change_taken_as_resolved": "4%"}, "mean coordination number": {"bar": "missed, with an error in a change of 13% (15% among films), against a bar of 10% and 69% for predicting no change", "least_change_taken_as_resolved": "17%"}}}, "atoms_in_the_cell": {"Ga": 20, "O": 60, "Sn": 13, "Zn": 4}, "density_g_per_cm3": 5.849, "youngs_modulus_gpa": 130.95, "mean_coordination": 5.027, "mean_bond_length_angstrom": 1.977, "formation_energy_ev_per_atom": -1.858, "static_dielectric_constant": 12.398, "refractive_index": 2.024, "bulk_modulus_gpa": 114.628, "shear_modulus_gpa": 49.996, "electronic_dielectric_constant": 3.938, "hse06_gap_between_levels_at_gamma_ev": 2.602, "failures": [], "structure_from_the_learned_potential": {"cubic_cell_side_angstrom": 10.58, "positions_angstrom": {"Ga": [[1.851, 9.134, 9.344], [5.143, 3.676, 1.258], [10.538, 1.312, 9.934], [1.153, 6.674, 7.31], [7.264, 8.068, 3.266], [7.605, 6.115, 1.082], [2.674, 4.228, 5.493], [6.442, 7.593, 9.089], [9.165, 9.055, 1.564], [7.745, 0.049, 9.513], [9.474, 8.845, 7.813], [2.014, 3.343, 0.761], [3.983, 8.024, 7.171], [7.073, 8.481, 6.488], [3.957, 0.824, 0.179], [4.992, 8.373, 1.229], [1.142, 3.964, 8.194], [3.315, 5.142, 2.705], [9.873, 2.156, 2.183], [7.628, 3.069, 10.49]], "O": [[1.347, 4.875, 6.498], [9.486, 10.535, 8.843], [4.413, 4.078, 5.966], [7.087, 7.4, 4.938], [3.611, 0.465, 3.575], [6.958, 10.181, 5.719], [5.223, 10.215, 0.855], [0.122, 9.468, 0.78], [8.701, 7.33, 2.093], [6.189, 2.105, 0.817], [1.607, 0.37, 6.176], [0.537, 8.265, 8.301], [9.659, 9.656, 6.075], [6.054, 1.599, 3.992], [3.634, 2.486, 0.949], [4.894, 7.556, 10.092], [5.727, 7.472, 7.362], [4.873, 4.613, 9.109], [1.356, 0.434, 8.897], [6.136, 9.619, 3.247], [10.406, 2.562, 8.399], [6.833, 4.449, 0.98], [8.555, 7.333, 7.032], [6.521, 3.057, 6.712], [8.081, 4.187, 9.073], [9.216, 4.326, 6.357], [1.463, 9.404, 3.605], [7.319, 9.175, 8.432], [1.729, 2.881, 4.67], [2.997, 6.629, 7.88], [7.208, 4.763, 4.303], [2.679, 10.047, 0.312], [8.915, 9.271, 3.493], [4.11, 8.706, 5.411], [1.666, 4.492, 2.166], [9.846, 3.728, 3.199], [9.436, 5.232, 0.861], [3.58, 8.108, 2.413], [9.213, 1.766, 6.048], [2.669, 2.848, 7.579], [7.798, 10.013, 0.725], [0.84, 1.95, 0.929], [0.221, 5.605, 8.485], [4.648, 3.857, 3.096], [4.349, 1.402, 9.019], [1.363, 7.708, 5.771], [4.45, 1.155, 6.347], [3.306, 9.409, 8.145], [4.072, 5.315, 1.048], [3.116, 5.833, 4.37], [9.882, 6.376, 4.352], [7.338, 1.735, 8.955], [10.538, 1.081, 3.692], [8.273, 1.299, 2.933], [6.234, 7.224, 1.956], [2.146, 7.529, 10.438], [1.197, 7.084, 2.686], [9.04, 1.965, 0.449], [7.825, 6.901, 9.987], [2.076, 4.374, 9.822]], "Sn": [[8.718, 0.342, 4.689], [4.754, 3.135, 7.812], [2.95, 0.782, 7.627], [1.839, 0.855, 4.265], [5.092, 10.571, 4.842], [5.847, 3.451, 4.702], [2.653, 7.806, 4.258], [10.437, 5.558, 2.525], [8.345, 5.872, 5.484], [3.449, 5.972, 9.802], [8.371, 2.927, 7.571], [6.611, 0.616, 2.044], [1.793, 8.696, 1.566]], "Zn": [[10.384, 3.34, 5.042], [9.285, 5.674, 9.498], [10.566, 0.725, 7.177], [10.4, 8.342, 4.66]]}}, "structure_relaxed_by_dft": {"cubic_cell_side_angstrom": 10.57, "positions_angstrom": {"Ga": [[1.839, 9.131, 9.336], [5.126, 3.674, 1.275], [10.542, 1.337, 9.922], [1.131, 6.671, 7.301], [7.246, 8.049, 3.261], [7.601, 6.103, 1.08], [2.674, 4.242, 5.458], [6.464, 7.59, 9.084], [9.164, 9.026, 1.583], [7.774, 0.082, 9.547], [9.41, 8.836, 7.874], [2.0, 3.351, 0.764], [3.978, 8.021, 7.164], [7.088, 8.469, 6.454], [3.948, 0.823, 0.177], [4.97, 8.358, 1.216], [1.143, 3.954, 8.162], [3.313, 5.212, 2.681], [9.844, 2.144, 2.193], [7.604, 3.08, 10.48]], "O": [[1.306, 4.862, 6.446], [9.514, 10.568, 8.89], [4.412, 4.093, 5.966], [7.051, 7.369, 4.925], [3.619, 0.45, 3.547], [6.952, 10.176, 5.71], [5.215, 10.196, 0.85], [0.121, 9.412, 0.76], [8.701, 7.289, 2.118], [6.163, 2.096, 0.818], [1.618, 0.377, 6.146], [0.514, 8.267, 8.299], [9.622, 9.631, 6.106], [6.007, 1.617, 3.958], [3.619, 2.484, 0.953], [4.89, 7.562, 10.056], [5.737, 7.519, 7.369], [4.879, 4.625, 9.069], [1.381, 0.452, 8.886], [6.116, 9.6, 3.248], [10.392, 2.575, 8.393], [6.815, 4.447, 0.991], [8.539, 7.29, 7.017], [6.521, 3.049, 6.695], [8.054, 4.2, 9.054], [9.202, 4.316, 6.363], [1.471, 9.393, 3.586], [7.443, 9.155, 8.436], [1.751, 2.874, 4.624], [2.99, 6.613, 7.85], [7.227, 4.74, 4.285], [2.663, 10.031, 0.333], [8.899, 9.248, 3.507], [4.116, 8.707, 5.402], [1.661, 4.531, 2.146], [9.837, 3.716, 3.214], [9.417, 5.188, 0.861], [3.564, 8.023, 2.401], [9.217, 1.759, 6.053], [2.668, 2.845, 7.545], [7.792, 9.995, 0.752], [0.837, 1.94, 0.947], [0.229, 5.594, 8.484], [4.642, 3.915, 3.105], [4.352, 1.401, 9.002], [1.367, 7.721, 5.776], [4.457, 1.144, 6.338], [3.304, 9.406, 8.139], [4.07, 5.313, 1.017], [3.101, 5.857, 4.37], [9.864, 6.351, 4.368], [7.309, 1.737, 8.94], [10.526, 1.058, 3.686], [8.253, 1.28, 2.946], [6.223, 7.212, 1.935], [2.159, 7.504, 10.415], [1.144, 7.083, 2.685], [9.018, 1.974, 0.453], [7.854, 6.916, 9.985], [2.093, 4.352, 9.789]], "Sn": [[8.725, 0.336, 4.7], [4.756, 3.125, 7.801], [2.95, 0.783, 7.608], [1.847, 0.858, 4.231], [5.091, 10.564, 4.831], [5.838, 3.463, 4.696], [2.651, 7.824, 4.266], [10.408, 5.543, 2.532], [8.325, 5.854, 5.497], [3.45, 5.957, 9.768], [8.365, 2.919, 7.567], [6.589, 0.617, 2.054], [1.785, 8.652, 1.555]], "Zn": [[10.396, 3.357, 5.06], [9.289, 5.66, 9.498], [10.565, 0.694, 7.171], [10.371, 8.303, 4.675]]}}, "run_times": ["r²SCAN response to a field in our DFT code, 4 runs (97 to 100 atoms): 27 to 31 s each on one H100."]}